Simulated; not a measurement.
{"formula": "Ti2FeAl2", "space_group": "I4_1/amd", "property": "magnetic ordering temperature, exchange couplings and magnons", "method": {"name": "r²SCAN linear response, with a classical Monte Carlo", "program": "The DFT code and UppASD 6.0.2"}, "notes": ["The spins are turned slightly, with all the electrons free to relax, and the energy is mapped on E = −Σ J e·e over pairs of unit vectors, so a positive J favours parallel spins.", "The response is on a k-mesh of 576 points, with 112 empty bands and a smearing of 0.1 eV.", "The Curie–Weiss temperature is much rougher than an ordering temperature, and can have the wrong sign where couplings compete.", "A coupling's neighbours are the number of such pairs that an atom of its first site has, on average.", "The remaining notes are on the crystal's structure and ground state.", "r²SCAN puts the magnetic metals Cr, Fe and Co too low in energy beside many of their compounds, so one that has been made can seem unstable, most of all where that element is among its competing phases."], "caution": "Some of these results are doubtful; see the notes after them.", "structure": {"origin_choice": 2, "cell": {"a": 4.108, "c": 18.556}, "sites": [["Ti", "8e", 0, 0.25, 0.0543], ["Fe", "4a", 0, 0.75, 0.125], ["Al", "8e", 0, 0.25, 0.1992]], "relaxed_in": "r²SCAN", "starting_structure": "a calculated one from the Alexandria database"}, "values": {"curie_temperature_K": 13, "mean_field_temperature_K": 20, "curie_weiss_temperature_K": 20, "model_keeps_the_order": true, "magnon_bandwidth_meV": 36, "mean_spins_within_spheres_μB": {"Fe": 0.57}, "chief_couplings": [{"pair": "Fe–Fe", "distance_Å": 4.11, "neighbours": 4, "J_meV": 0.5}, {"pair": "Fe–Fe", "distance_Å": 5.07, "neighbours": 4, "J_meV": 0.28}, {"pair": "Fe–Fe", "distance_Å": 6.53, "neighbours": 8, "J_meV": 0.47}, {"pair": "Fe–Fe", "distance_Å": 7.71, "neighbours": 4, "J_meV": -0.88}, {"pair": "Fe–Fe", "distance_Å": 8.74, "neighbours": 8, "J_meV": 0.26}, {"pair": "Fe–Fe", "distance_Å": 9.66, "neighbours": 8, "J_meV": -0.09}, {"pair": "Fe–Fe", "distance_Å": 11.27, "neighbours": 4, "J_meV": 0.11}, {"pair": "Fe–Fe", "distance_Å": 11.27, "neighbours": 8, "J_meV": -0.01}]}, "ground_state": {"method": "r²SCAN", "program": "dft", "energy_above_hull_meV_per_atom": 121, "magnetic_order": "ferrimagnetic", "kind_of_order_is_decided_in_this_method": false}, "notes_on_the_results": {"notes": ["In this calculation it is a metal. The moment on Ti (0.17 μB) counts as induced, and not as a spin.", "All of one atom's couplings add up to: Fe +5.23 meV. The model fades them out between 7 and 14 Å, and each sum is of the faded ones, though the chief couplings are given whole.", "In the model this order is stable against every small turn, so no spiral, canting or other order lies lower.", "Moments this small change their size as they turn, which the model leaves out, so the temperatures may be wrong by a factor of two or more. Couplings that oppose this order cancel 43% of those that favour it. The Monte Carlo's figure is sensitive to errors in that share.", "The magnons are from linear spin-wave theory without anisotropy, and the stiffness D of ħω = Dq² is 947 meV Å², the geometric mean of three principal values that run from 810 to 1300. That is an exchange stiffness A of 0.25 pJ/m. The stiffness is for the crystal's own net moment, which is 0.09 times the sum of the model's spins. With the two so far apart, neither stiffness is given as a value. The higher magnons would be broadened by the electrons' spin flips. The model holds these small moments at a fixed size, so its magnons may be far off.", "The remaining notes are on the crystal's structure and ground state.", "The magnetic order is undecided, since the lowest states are too close to rank with confidence. DFT often gives a metal weak moments that the real one lacks, so this one's may not be real."]}, "run_times": {"this_property": ["r²SCAN single point (10 atoms, 100 k-points, spin-polarised, light settings): 10 s on 4 vCPUs (Intel Xeon).", "r²SCAN single point with exchange couplings (10 atoms, 576 k-points, spin-polarised): 17 min on 16 vCPUs (Intel Xeon).", "UppASD, classical Heisenberg Monte Carlo temperature scan with the model's ground state and spin waves (2 spins and 152 couplings per cell, supercells of some thousands of spins): 17 s on 16 vCPUs (Intel Xeon).", "Together these used 4.7 vCPU-hours."]}}